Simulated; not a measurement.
{"formula": "CaCuCo2F8", "space_group": "Cmmm", "property": "a calculation that gave no result", "of": {"calculation": "the electrons' response", "settings": {"functional": "hse06"}}, "method": {"name": "the electrons' response in HSE06, for the crystal as relaxed in r²SCAN+U (U = 2.3 eV on Co)", "program": "dft"}, "notes": ["The remaining notes are on the crystal's structure and ground state.", "r²SCAN+U can choose the wrong magnetic order, or give one to a crystal that really has none."], "caution": "The crystal's structure or ground state is in some doubt; see the notes after the results.", "structure": {"cell": {"a": 6.746, "b": 7.016, "c": 6.429}, "sites": [["Ca", "2a", 0, 0, 0], ["Cu", "2d", 0, 0, 0.5], ["Co", "4l", 0, 0.5, 0.2607], ["F", "4i", 0, 0.3211, 0], ["F", "4j", 0, 0.3132, 0.5], ["F", "8o", 0.1975, 0, 0.2778]], "relaxed_in": "r²SCAN+U (U = 2.3 eV on Co)", "starting_structure": "a calculated one from the Alexandria database"}, "ground_state": {"method": "r²SCAN+U", "program": "dft", "energy_above_hull_meV_per_atom": 60, "magnetic_order": "antiferromagnetic"}, "notes_on_the_results": {"notes": ["The hybrid's run starts from a semilocal one with whole bands filled, and that did not reach self-consistency, as can happen where it has no gap.", "The remaining notes are on the crystal's structure and ground state.", "The crystal has moments on Cu, which has no U, and in our tests on such compounds the gap in r²SCAN+U was typically a third of HSE06's."]}, "run_times": {"this_calculation": ["HSE06 single point (24 atoms, 32 k-points, spin-polarised): 6.9 min on 16 vCPUs (Intel Xeon).", "HSE06 DFPT permittivity and Born charges with their ground state, with its SCF unconverged, 2 runs (24 atoms, 32 k-points, spin-polarised): 31 s to 3.1 min each on 32 vCPUs.", "Together these used 3.8 vCPU-hours."]}}